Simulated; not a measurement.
{"formula": "Ca2Au5Sn", "space_group": "I4mm", "property": "Mössbauer parameters", "of": {"nucleus": "197Au"}, "method": {"name": "r²SCAN", "program": "dft", "known_error": "Those of linear gold(I) were 11 to 38% too small, and those of square-planar gold(III) up to 1.9 mm/s off, most of all where the measured one is near zero."}, "notes": ["Spin–orbit coupling is left out, which can move the gradients at and beside Au and Sn. In our tests it moved some heavy elements' by next to nothing, and Bi's in Bi₂Se₃ by over half.", "Where the asymmetry is near 1, the signs and Vzz's axis say little.", "The line was fitted to shifts from −1.47 to +2.45 mm/s, so one outside that range may be further off."], "caution": "The crystal's structure or ground state is in some doubt; see the notes after the results.", "values": {"sites": {"Au1": {"isomer_shift_mm_per_s": null, "quadrupole_splitting_mm_per_s": -1.04, "Vzz_1e21_V_per_m2": -9.78, "asymmetry": 0, "Vzz_axis": "along c (towards a neighbouring Sn)"}, "Au2": {"isomer_shift_mm_per_s": null, "quadrupole_splitting_mm_per_s": 1.95, "Vzz_1e21_V_per_m2": 16.0, "asymmetry": 0.99}}}, "structure": {"cell": {"a": 6.634, "c": 8.2}, "sites": [["Ca", "4b", 0, 0.5, 0], ["Au", "2a", 0, 0, -0.0027], ["Au", "8c", 0.2141, 0.2141, 0.7458], ["Sn", "2a", 0, 0, 0.3298]], "relaxed_in": "r²SCAN", "starting_structure": "a calculated one from the Alexandria database"}, "ground_state": {"method": "r²SCAN", "program": "dft", "energy_above_hull_meV_per_atom": 120, "magnetic_order": "none"}, "notes_on_the_results": {"notes": ["The parameters are for atoms at rest. Velocities are for the γ ray of 77.3 keV. The splitting has the sign of eQVzz, for the ground level's tabulated quadrupole moment Q of +547 mb (Stone, IAEA, INDC(NDS)-0833, 2021). A site's number counts its element's sites in the structure's order.", "At Au1 the isomer shift comes out as +2.69 mm/s.", "At Au2 the isomer shift comes out as +4.72 mm/s.", "At Au2 the asymmetry is so near 1 that the quadrupole splitting and Vzz have no sign.", "By Löwdin's projections in the DFT code, Au1's d orbitals hold 9.74 electrons, and dxy + dx²−y² − (dxz + dyz)/2 − dz² is +0.05, with z along the axis of Vzz; Au2's d orbitals hold 9.72 electrons, and dxy + dx²−y² − (dxz + dyz)/2 − dz² is +0.03, with z along the axis of Vzz. These counts move charge from anions to cations, so they compare only between sites with like neighbours, and to about 0.03 electron. A positive imbalance makes Vzz more positive, but uneven p orbitals, which aren't counted, often outweigh it.", "The isomer shift is against a source in Pt, from the density at the nucleus by a straight line that is fitted to the measured shifts of 12 sites. It misses those by nearly a fifth of their range, so the shift isn't given as a value.", "The remaining notes are on the crystal's structure and ground state.", "The crystal's relaxation moved far from the starting structure."]}, "run_times": {"this_property": ["r²SCAN single point with electric field gradients (8 atoms, 13×13×13 k-mesh): 54 s on 4 vCPUs (Intel Xeon).", "r²SCAN single point with electric field gradients on a coarser k-mesh as a check (8 atoms, 10×10×10 k-mesh): 80 s on 4 vCPUs (Intel Xeon).", "r²SCAN single point (8 atoms, 8×8×8 k-mesh): 43 s on 4 vCPUs (Intel Xeon).", "Together these used 12 vCPU-minutes."]}}